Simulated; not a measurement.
{"formula": "CsCuPaTe3", "space_group": "Cmcm", "property": "relaxed structure and formation energy", "method": {"name": "r²SCAN+rVV10", "program": "dft", "known_error": "On compounds of Pa to Cm in our tests, with or without rVV10, it missed over 50 measured formation enthalpies by 0.07 to 0.08 eV per atom and 147 volumes by 2.2% on average. Its competing phases and elements may have used any of our builds. Put on one zero, their energies agreed within 0.13 meV per atom in nine of ten, but about one magnetic run in fifty ended in another state."}, "notes": ["A learned potential took the relaxation's first steps, and DFT finished it. No distortion of lower symmetry was looked for, except any that an order of spins or orbitals brings, so the crystal may be unstable against one.", "The values with spin–orbit coupling rest on a further run, with no atom moved and the spins started along c. All the others leave it out. With Pa to Cm we haven't tested the coupling's effect on the formation energy against measurement, and it can differ much between functionals and between programs.", "The hull is built from a list of measured and predicted phases of these elements, in the same method. Most of those were relaxed by a learned potential and then loosely by DFT, which in a few left the potential's cell as it was.", "In our tests the cohesive energies of 22 transition metals missed by 0.4 eV per atom on average, and a compound carries its elements' errors in proportion.", "In our tests the cohesive energies of Th to Cm missed by up to 1 eV per atom.", "A label such as Te1 counts that element's sites, in the structure's order.", "The formation energy is relative to bcc Cs, fcc Cu, tetragonal Pa and trigonal Te.", "Our list of phases has no other structure of this formula, so none was compared.", "Few compounds of Pa have been made, so a missing competing phase is likelier than usual.", "A partly filled 5f shell has several states in r²SCAN, and a calculation can end in one that is up to 0.1 eV per atom above the lowest, with another gap and another ranking of the magnetic orders.", "The moments on protactinium are the spins alone, without the orbital moment, which opposes the spin and is usually as large or larger. The real moments on protactinium, and their order, may be quite different, or they may vanish.", "Protactinium has no stable isotope, so this crystal is radioactive.", "Its gap is called direct or indirect in the zone of the magnetic cell, which is twice as large as the crystal's primitive cell and folds its bands.", "With moments on an open 5f shell, the gap in r²SCAN+rVV10 was typically one to two thirds of HSE06's in our tests, both without spin–orbit coupling, which may narrow them.", "With spin–orbit coupling a gap in r²SCAN+rVV10 is usually too narrow, so it needn't be nearer the real one than the gap without.", "r²SCAN+rVV10 can choose the wrong magnetic order, or give one to a crystal that really has none."], "caution": "Some of these results are doubtful; see the notes after them.", "values": {"formation_energy_eV_per_atom": -1.005, "energy_above_hull_meV_per_atom": 0, "cohesive_energy_eV_per_atom": 4.22, "band_gap_eV": 0.76, "gap_is_direct": true, "least_direct_gap_eV": 0.76, "density_g_per_cm3": 6.38, "volume_Å3_per_atom": 35.16, "magnetic_order": "antiferromagnetic", "kind_of_order_is_decided_in_this_method": true, "net_moment_μB_per_formula_unit": 0.0, "formation_energy_with_spin_orbit_eV_per_atom": -0.998, "band_gap_with_spin_orbit_eV": 0.61, "dimensions_of_bonding": 3, "is_polar": false, "nearest_neighbours_Å": {"Cu–Te": 2.63, "Pa–Te": 3.04, "Cs–Te": 3.77}, "neighbours": {"Cs": "8 Te (2 at 3.77, 4 at 3.81 and 2 at 4.11 Å)", "Cu": "4 Te (2 at 2.63 and 2 at 2.68 Å) [CuTe₄ tetrahedron]", "Pa": "6 Te (2 at 3.04 and 4 at 3.09 Å) [PaTe₆ octahedron]", "Te1": "2 Cu at 2.68 Å (110° apart), 2 Pa at 3.04 Å and 2 Cs at 3.77 Å", "Te2": "1 Cu at 2.63 Å, 2 Pa at 3.09 Å and 3 Cs (2 at 3.81 and 1 at 4.11 Å)"}, "shortest_distances_of_other_pairs_Å": {"Cu–Pa": 3.66}, "lowest_mixture_of_other_formulas": [{"formula": "CsPa2Te5", "space_group": "I4/mcm", "share_of_atoms": 0.533, "formation_energy_eV_per_atom": -1.154, "structure_is_from": "OQMD"}, {"formula": "Cs2PaTe3", "space_group": "P2_1/c", "share_of_atoms": 0.2, "formation_energy_eV_per_atom": -1.298, "structure_is_by_analogy": true}, {"formula": "CsCu2Te2", "space_group": "I4/mmm", "share_of_atoms": 0.167, "formation_energy_eV_per_atom": -0.524, "structure_is_from": "OQMD"}, {"formula": "Cu", "share_of_atoms": 0.1}], "energy_above_that_mixture_meV_per_atom": -42}, "structure": {"cell": {"a": 4.392, "b": 16.687, "c": 11.513}, "sites": [["Cs", "4c", 0, 0.2577, 0.25], ["Cu", "4c", 0, 0.5333, 0.25], ["Pa", "4a", 0, 0, 0], ["Te", "4c", 0, 0.9412, 0.25], ["Te", "8f", 0, 0.377, 0.5623]], "relaxed_in": "r²SCAN+rVV10", "before_relaxation": {"source": "a calculated one from the Open Quantum Materials Database", "space_group": "Cmcm", "cell": {"a": 4.35, "b": 17.245, "c": 11.484}, "sites": [["Cs", "4c", 0, 0.2561, 0.25], ["Cu", "4c", 0, 0.5324, 0.25], ["Pa", "4a", 0, 0, 0], ["Te", "4c", 0, 0.9403, 0.25], ["Te", "8f", 0, 0.3795, 0.5613]]}}, "notes_on_the_results": {"notes": ["Through its 4 Te, Cu shares edges with 4 Pa, and corners with 2 Cu (Cu–Te–Cu 110°). Through its 6 Te, Pa shares edges with 4 Cu and 2 Pa, and corners with 2 Pa (Pa–Te–Pa 142°). That count leaves out Cs.", "Spin–orbit coupling changes the gap by at most a third, and on average narrows the direct gaps by under a third of the least one, so the bands are taken not to be inverted by it. Its band edges weren't searched for again with spin–orbit coupling, so its gap with that may be too wide."]}, "run_times": {"relaxation_and_ground_state": ["The learned potential PET-MAD, first guess at the structure, which DFT may not use (12 atoms): 12 s on 4 vCPUs (AMD EPYC).", "r²SCAN+rVV10 single point, 2 runs (12 atoms): 17 s (24 k-points, spin-polarised) and 18 s (120 k-points, light settings) on 4 vCPUs.", "r²SCAN+rVV10 single point, 14 runs (spin-polarised): from 9 s (12 atoms, 160 k-points, light settings) to 3.8 min (24 atoms, 90 k-points, light settings) on 16 vCPUs, summing to 13 min.", "r²SCAN+rVV10 relaxation, 4 runs (spin-polarised): from 38 s (12 atoms, 120 k-points, 6 steps) to 70 s (24 atoms, 60 k-points, 2 steps) on 16 vCPUs, summing to 3.9 min.", "r²SCAN+rVV10 single point with band energies, 3 runs (24 atoms, spin-polarised): from 33 s (16 k-points, bands at 15 k-points) to 1.7 min (60 k-points, bands at 34 k-points) on 16 vCPUs (AMD EPYC), summing to 3.9 min.", "r²SCAN+rVV10+SOC single point with band energies (24 atoms, 16 k-points, bands at 15 k-points): 1.8 min on 16 vCPUs (AMD EPYC).", "Together these used 6.0 vCPU-hours."]}}